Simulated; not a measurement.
{"formula": "BaSi4O9", "space_group": "P321", "property": "point defect", "of": {"defect": "O vacancy", "site": ["O", "6g", 0.1114, 0.7863, 0.33]}, "method": {"name": "HSE06 supercell at one k-point, with the atoms held where r²SCAN left them after a search in PBEsol, and corrected for its size", "program": "VASP 6.6.1, with our DFT code for the band gap and the permittivities, and pydefect 0.10.1 for the correction", "known_error": "Seven anion vacancies' levels were 0.5 eV from measured ones on average."}, "notes": ["The remaining notes are on the crystal's structure and ground state.", "The measured crystal that matches it was made under high pressure, and may be only metastable at normal pressure.", "A real form can lie above another if it is made at high pressure or temperature. DFT can also misrank two forms, as r²SCAN puts rutile above anatase, and hcp Co above bcc.", "The gap in r²SCAN is typically 20 to 30% too narrow, by our tests."], "caution": "Some of these results are doubtful; see the notes after them.", "values": {"host_band_gap_eV": 6.45, "stable_charges": [2, 0, -1, -2], "transition_levels": [{"charges": "+2/0", "above_valence_band_eV": 3.58, "below_conduction_band_eV": 2.88}, {"charges": "0/-1", "above_valence_band_eV": 6.01, "below_conduction_band_eV": 0.45}, {"charges": "-1/-2", "above_valence_band_eV": 6.22, "below_conduction_band_eV": 0.23}]}, "structure": {"cell": {"a": 11.266, "c": 4.487}, "sites": [["Ba", "3e", 0.3343, 0, 0], ["Si", "1a", 0, 0, 0], ["Si", "2d", "1/3", "2/3", 0.9032], ["Si", "3f", 0.8188, 0, 0.5], ["Si", "6g", 0.1477, 0.6649, 0.4125], ["O", "3f", 0.5289, 0, 0.5], ["O", "6g", 0.0713, 0.1491, 0.7657], ["O", "6g", 0.1114, 0.7863, 0.33], ["O", "6g", 0.186, 0.6018, 0.1308], ["O", "6g", 0.2586, 0.7406, 0.6759]], "relaxed_in": "r²SCAN", "starting_structure": "a measured one from the Crystallography Open Database"}, "ground_state": {"method": "r²SCAN", "program": "our DFT code", "energy_above_hull_meV_per_atom": 30, "magnetic_order": "none"}, "notes_on_the_results": {"notes": ["Charges from +2 to −2 were calculated, in a supercell of 126 atoms whose images lie 11.3 Å apart. There, at one mean-value k-point, away from Γ, VASP relaxed 15 defect structures with PBEsol, and then, with r²SCAN, the best at each charge that the defect held. A relaxation stops, often at its first step in the second functional, once it is predicted to gain under 4 meV more in the first or 8 meV in the second, and that gain is counted. One that runs out of steps may have up to 50 meV left. The size correction (after Kumagai and Oba) uses a static permittivity of 8.3 to 9.2 by axis. Of three sites it is on the one that is lowest at a charge of +2, by 0.19 and 0.81 eV in PBEsol. Its other charges were started only there, and on another site its levels may differ. Of the five sites that O has, only three were calculated.", "VASP then ran HSE06 on five of the defect's structures and on the perfect cell, with the atoms held. Those are the states that were stable in r²SCAN or might become so, and the hybrid hasn't tested any other charge. The valence-band top is the perfect cell's highest level, moved by r²SCAN's step from its k-point to the true top, and the gap of 6.5 eV is HSE06's by our DFT code.", "As the Fermi level rises through the gap, the defect's charge goes from +2 to 0, then −1, then −2. (+2/0) lies 3.58 eV above the valence-band top and 2.88 eV below the conduction-band bottom. It takes more than one electron at once (negative U), and there the charge +1 lies 0.77 eV higher. (0/−1) lies 6.01 eV above the valence-band top and 0.45 eV below the conduction-band bottom. (−1/−2) lies 6.22 eV above the valence-band top and 0.23 eV below the conduction-band bottom.", "Counting from the valence-band top, the study from r²SCAN's energies, in the same gap, has (+2/0) at 3.50 eV; (0/−1) at 5.98 eV; (−1/−2) at 6.36 eV.", "At a charge of +2, its 2 nearest Si (at first 1.66 Å away) move about 0.75 Å outwards. At a charge of 0, its 2 nearest Si (at first 1.66 Å away) move about 0.15 Å inwards. At a charge of −1, with one unpaired electron and 68% of the atoms' spin on two Si and one O, its 2 nearest Si (at first 1.66 Å away) move by 0.1 to 0.3 Å inwards. At a charge of −2, its 2 nearest Si (at first 1.66 Å away) move about 0.15 Å inwards.", "That near the conduction-band bottom, and at so high a charge, (−1/−2) may not lie in the gap at all, given the error of the correction for the cell's size.", "The charge −1 is stable by only 0.10 eV, which is within this method's error, so it may not be stable at all. HSE06 often makes so wide a gap too narrow, by a few tenths of an eV or, in the widest, by over 2 eV, so levels may lie further from one edge or both than is given, and one just inside the true gap may be missed.", "The remaining notes are on the crystal's structure and ground state.", "The crystal's relaxation began in space group P3 with 42 atoms in the primitive cell, and ended within 0.03 Å of the higher symmetry of space group P321.", "Another structure of this formula, one from the Materials Project in space group P-6c2, lies 21 meV per atom below the crystal."]}, "run_times": {"this_property": ["Our DFT code, r²SCAN single point (42 atoms, 20 k-points): 67 s on 4 vCPUs (AMD EPYC 7R43).", "Our DFT code, HSE06 single point with band energies (42 atoms, 20 k-points, bands at 1 k-point): 3.0 min on 16 vCPUs (AMD EPYC).", "Our DFT code, r²SCAN single point with band energies (42 atoms, 45 k-points, bands at 4 k-points): 14 s on 16 vCPUs (AMD EPYC).", "Our DFT code, r²SCAN DFPT Γ-point phonons, permittivity and Born charges with their ground state (42 atoms, 20 k-points, further k-points of its own for the field's response): 2.5 min on 16 vCPUs (AMD EPYC).", "pydefect, finite-size charge corrections, 20 runs: 2 to 4 s each on 4 vCPUs (AMD EPYC), summing to 57 s.", "Its runs, timed or not, include those on the perfect crystal, and the semilocal search for the defect's structures."]}}